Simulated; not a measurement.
{"material": "amorphous SiO₂/largely crystalline HfO₂ with an oxide layer of 50% Al and 50% Be, at 3.6×10¹⁴ cations/cm²", "family": "thinner and thicker dipole layers between amorphous silica and largely crystalline hafnia", "design": {"dopant": "Be", "codopant": "Al", "share": 50, "cations": 4}, "added_cations_1e14_per_cm2": {"Al": 1.81, "Be": 1.81}, "method": "Learned potentials made this structure. NEP89 quenched the two films, and PET-MAD relaxed them, and then, with every mass set to 25 u, melted the middle of the stack at 5000 K, held it at 3200 K for 4.5 ps, cooled it to 1400 K in 9 ps and then to 100 K, and relaxed it. r²SCAN at 500 eV (PAW, Γ point, dipole correction) then relaxed it for up to 12 steps, towards 0.12 eV/Å. Atoms tagged 0 stayed where the potentials put them, and those tagged 2 moved as one body. The undoped stacks' and crystalline oxides' values were calculated beforehand in the DFT code, with the same PAW files. A threshold shift is the vacuum step of a blank, which is the same stack with a layer of HfO₂, less this stack's. The blank's layer has as many cations as this one. What HSE06 adds to the blank is taken from a blank with eight. No cell was tested for whether bonds still join the silica to the hafnia.", "check_against_measurements": "At this dose the method failed its check. With La, Al and Y, mean shifts from the blank were 0.165 V off, where predicting no shift gives 0.166, though the three came out in the measured order. From the stack with no layer, which wasn't the check's zero, they were 0.05 V off. The measured values were interpolated or scaled from other doses, and the other elements and quantities are unchecked at this one. Measured with Al alone, in other stacks: +40 mV for each 10¹⁴/cm² (Suarez-Segovia et al., IEEE Electron Device Letters), and +0.12 V for 0.56 nm of its oxide (Zheng et al., IEEE Transactions on Electron Devices, 2022). No measured shift was compared for Be.", "limits": "There is no silicon channel, gate metal or fixed charge, and the layer was put at the interface by hand. The potentials have no explicit long-range electrostatics. PET-MAD's energies favour large dipoles more than r²SCAN's do, so it probably exaggerates differences between layers. The slab's free faces can set its gap. The melt's height is fixed by an assumed volume for each oxide, which the added thickness mostly repeats.", "note": "This is one small glass. Its step scatters from glass to glass by 0.6 to 1.2 V, depending on the layer, so only the mean of many is a prediction. A state's shares are as the DFT code divides it among the atoms, and another division would give other shares.", "zero_of_the_shifts": "The blank only adds HfO₂ to HfO₂, which should shift nothing, yet its vacuum step lies 0.21 ± 0.05 V from that of the stack with no layer, for an unknown cause. So the zero of these shifts is unsure by about that much, and those from the blank were mostly more negative than the measured ones.", "threshold_shift_of_all_cells_V": {"mean": 0.135, "standard_error": 0.071, "cells": 126, "mean_from_the_stack_with_no_layer": 0.341}, "r2SCAN": {"vacuum_step_hafnia_less_silica_eV": -2.967, "slab_gap_eV": 2.024, "highest_filled_state_shares": {"O": 0.94, "Si": 0.04, "Hf": 0.0, "Be": 0.02, "Al": 0.0}, "lowest_empty_state_shares": {"O": 0.37, "Si": 0.01, "Hf": 0.62, "Be": 0.0, "Al": 0.0}, "threshold_shift_V": 1.073, "largest_force_left_eV_per_angstrom": 0.051, "dopants": {"Al": {"effective_coordination_number": 4.09, "oxygen_bond_angstrom": 1.814, "share_of_its_oxygens_on_Si": 0.38, "share_of_its_oxygens_on_Hf": 0.62}, "Be": {"effective_coordination_number": 2.96, "oxygen_bond_angstrom": 1.554, "share_of_its_oxygens_on_Si": 0.83, "share_of_its_oxygens_on_Hf": 0.17}}, "Si_O_Si_bridges": 41, "oxygens_on_one_Si": 14, "O_O_bonds": 0}, "structure_from_the_learned_potentials": {"cell_angstrom": [10.5, 10.5, 27.0], "elements": "O O O Si O Si O Si O O O Si Si O Si O Si O O Si O O O Si Si O O O Si Si O Si O Si O Si O Si O Si O O Si O Si O O O O Si O O O O O O O O O O Si O Si O Si O O O O O Si O O O O O Hf O Hf Hf Hf Hf O O O O Hf O O Hf O O Hf O O Hf O O Hf O O O Hf O O O O Hf O Hf Hf O O O Hf O Hf O Hf O Hf O O Hf O O O O O O O O O O Hf Hf O Hf O Hf O O Hf O O O Be O Be O Al Al O", "tags": "000101100101110000010110110111000110101010011011010010101100001101010001111121112211212122222212221121112121221222111212111222212112112122122112111111111", "positions_angstrom": [[5.747, 2.725, 7.486], [1.735, 3.892, 5.517], [0.318, 4.396, 7.664], [6.644, 2.705, 8.838], [6.294, 5.914, 7.346], [2.672, 1.495, 12.124], [0.746, 3.842, 14.2], [0.259, 4.372, 6.036], [9.318, 0.576, 5.256], [7.333, 5.744, 12.66], [5.131, 6.697, 5.25], [9.468, 8.874, 10.756], [10.498, 2.496, 10.75], [8.075, 0.825, 13.771], [8.843, 1.992, 5.916], [10.344, 5.91, 5.633], [7.461, 5.685, 8.448], [9.013, 8.357, 5.895], [1.593, 8.544, 7.62], [5.541, 1.784, 11.475], [6.5, 4.325, 5.295], [5.728, 9.148, 9.366], [1.527, 0.537, 17.808], [5.953, 2.95, 5.897], [1.516, 7.912, 9.15], [7.4, 2.003, 16.052], [3.918, 0.04, 8.482], [9.847, 1.305, 9.819], [10.152, 3.957, 15.357], [4.204, 8.959, 8.796], [9.634, 3.344, 5.426], [9.035, 6.769, 6.097], [1.346, 0.962, 8.288], [2.191, 3.136, 14.562], [9.462, 2.275, 12.038], [6.416, 5.857, 5.716], [9.001, 7.463, 11.409], [2.049, 9.017, 6.137], [7.073, 1.096, 8.888], [10.226, 0.905, 8.319], [7.169, 6.345, 9.938], [4.352, 7.884, 7.589], [3.193, 3.701, 6.245], [1.203, 6.374, 9.251], [7.466, 6.874, 11.479], [0.735, 9.336, 5.28], [0.377, 8.778, 10.0], [1.4, 1.813, 11.244], [9.304, 1.963, 7.485], [6.878, 10.221, 9.713], [8.743, 6.346, 7.67], [9.842, 10.011, 7.592], [9.936, 2.406, 15.92], [4.4, 3.028, 5.332], [6.533, 8.121, 11.99], [3.531, 5.275, 6.726], [5.98, 2.821, 10.336], [0.169, 3.958, 10.226], [7.236, 1.981, 5.581], [2.794, 10.474, 6.244], [9.833, 9.723, 5.992], [7.792, 6.409, 5.142], [9.404, 0.85, 12.773], [6.365, 0.286, 11.262], [3.943, 6.858, 6.352], [8.245, 9.404, 9.805], [7.516, 4.09, 8.765], [2.537, 2.968, 18.005], [2.828, 7.73, 5.539], [3.059, 2.506, 7.367], [2.815, 0.906, 7.597], [4.003, 1.431, 11.218], [4.633, 2.09, 15.951], [8.697, 4.521, 15.003], [0.086, 9.683, 15.793], [7.28, 7.162, 15.14], [0.478, 5.632, 21.428], [2.908, 2.695, 13.206], [9.107, 0.576, 15.559], [0.606, 2.289, 17.652], [2.229, 8.297, 20.323], [7.477, 5.633, 21.428], [6.231, 8.364, 18.134], [2.591, 0.116, 12.953], [7.478, 6.885, 19.844], [0.755, 7.272, 16.862], [9.227, 8.296, 20.326], [3.312, 10.023, 16.18], [7.476, 4.161, 20.04], [5.724, 3.045, 20.33], [0.476, 9.412, 20.04], [9.226, 4.485, 21.855], [7.479, 0.381, 21.434], [7.475, 1.634, 19.852], [5.049, 7.988, 15.769], [0.477, 0.38, 21.434], [5.732, 9.734, 21.855], [2.227, 4.483, 21.857], [1.816, 10.214, 14.688], [5.761, 9.914, 13.764], [7.48, 9.414, 20.036], [3.045, 4.293, 15.288], [7.586, 3.678, 17.209], [5.818, 2.226, 13.005], [5.722, 1.677, 21.806], [0.254, 4.581, 16.752], [2.226, 6.925, 21.795], [10.084, 6.206, 17.9], [5.727, 6.928, 21.798], [3.976, 5.633, 21.426], [6.08, 1.272, 14.692], [3.974, 4.16, 20.038], [9.225, 9.732, 21.858], [9.229, 1.675, 21.806], [0.412, 9.257, 17.7], [6.172, 4.786, 15.737], [3.11, 7.904, 16.435], [2.225, 1.673, 21.808], [6.24, 6.75, 16.971], [5.725, 4.487, 21.852], [3.616, 1.044, 17.47], [5.823, 3.503, 18.093], [5.476, 0.499, 17.946], [2.225, 3.042, 20.332], [0.477, 6.884, 19.842], [3.978, 6.885, 19.842], [2.23, 9.731, 21.853], [7.282, 9.881, 15.904], [9.23, 6.926, 21.8], [9.196, 0.308, 17.65], [4.284, 6.089, 17.19], [0.477, 1.633, 19.85], [2.3, 8.547, 18.208], [2.216, 8.262, 14.767], [9.225, 3.045, 20.331], [4.362, 4.142, 16.705], [3.974, 1.634, 19.85], [5.73, 8.297, 20.323], [9.222, 3.094, 18.268], [3.979, 0.38, 21.433], [3.982, 9.413, 20.039], [0.03, 0.72, 13.945], [7.193, 10.175, 18.002], [0.477, 4.16, 20.04], [1.966, 1.838, 15.575], [9.274, 8.149, 18.251], [6.143, 9.52, 12.292], [9.505, 9.981, 11.951], [0.576, 4.948, 9.044], [3.016, 8.384, 9.748], [6.373, 8.683, 14.867], [7.385, 5.542, 14.372], [8.089, 5.692, 17.421]]}, "structure_after_r2SCAN": {"cell_angstrom": [10.5, 10.5, 27.0], "elements": "O O O Si O Si O Si O O O Si Si O Si O Si O O Si O O O Si Si O O O Si Si O Si O Si O Si O Si O Si O O Si O Si O O O O Si O O O O O O O O O O Si O Si O Si O O O O O Si O O O O O Hf O Hf Hf Hf Hf O O O O Hf O O Hf O O Hf O O Hf O O Hf O O O Hf O O O O Hf O Hf Hf O O O Hf O Hf O Hf O Hf O O Hf O O O O O O O O O O Hf Hf O Hf O Hf O O Hf O O O Be O Be O Al Al O", "tags": "000101100101110000010110110111000110101010011011010010101100001101010001111121112211212122222212221121112121221222111212111222212112112122122112111111111", "positions_angstrom": [[5.747, 2.725, 7.486], [1.735, 3.892, 5.517], [0.318, 4.396, 7.664], [6.695, 2.676, 8.805], [6.294, 5.914, 7.346], [2.846, 1.388, 11.933], [1.004, 3.712, 14.052], [0.259, 4.372, 6.036], [9.318, 0.576, 5.256], [7.518, 5.524, 12.549], [5.131, 6.697, 5.25], [9.494, 8.818, 10.665], [10.665, 2.465, 10.698], [8.29, 0.848, 13.711], [8.843, 1.992, 5.916], [10.344, 5.91, 5.633], [7.461, 5.685, 8.448], [9.013, 8.357, 5.895], [1.593, 8.544, 7.62], [5.704, 1.701, 11.446], [6.5, 4.325, 5.295], [5.722, 9.123, 9.394], [1.847, 0.354, 17.629], [5.953, 2.95, 5.897], [1.558, 7.897, 9.134], [7.679, 1.668, 16.112], [3.918, 0.04, 8.482], [9.86, 1.32, 9.818], [10.411, 3.734, 15.204], [4.206, 8.962, 8.787], [9.634, 3.344, 5.426], [9.035, 6.769, 6.097], [1.346, 0.962, 8.288], [2.455, 3.008, 14.377], [9.722, 2.261, 12.049], [6.416, 5.857, 5.716], [9.1, 7.394, 11.34], [2.049, 9.017, 6.137], [7.091, 1.041, 8.807], [10.226, 0.905, 8.319], [7.17, 6.359, 9.954], [4.352, 7.884, 7.589], [3.193, 3.701, 6.245], [1.267, 6.358, 9.24], [7.609, 6.75, 11.494], [0.735, 9.336, 5.28], [0.419, 8.77, 9.964], [1.565, 1.688, 11.059], [9.304, 1.963, 7.485], [6.925, 10.167, 9.629], [8.743, 6.346, 7.67], [9.842, 10.011, 7.592], [10.232, 2.182, 15.754], [4.4, 3.028, 5.332], [6.789, 8.01, 12.338], [3.531, 5.275, 6.726], [6.166, 2.767, 10.353], [0.344, 3.934, 10.212], [7.236, 1.981, 5.581], [2.794, 10.474, 6.244], [9.833, 9.723, 5.992], [7.792, 6.409, 5.142], [9.577, 0.794, 12.67], [6.536, 0.201, 11.222], [3.943, 6.858, 6.352], [8.254, 9.286, 9.705], [7.516, 4.09, 8.765], [2.822, 2.814, 17.832], [2.828, 7.73, 5.539], [3.059, 2.506, 7.367], [2.815, 0.906, 7.597], [4.2, 1.321, 11.064], [4.912, 1.955, 15.879], [8.916, 4.214, 14.882], [0.426, 9.518, 15.625], [7.636, 6.897, 14.947], [0.772, 5.476, 21.235], [3.103, 2.61, 12.978], [9.39, 0.344, 15.411], [0.891, 2.081, 17.484], [2.523, 8.14, 20.13], [7.771, 5.477, 21.235], [6.504, 8.174, 17.935], [2.793, 0.008, 12.764], [7.772, 6.729, 19.651], [0.983, 7.084, 16.686], [9.521, 8.14, 20.133], [3.666, 9.886, 16.006], [7.769, 4.005, 19.847], [6.018, 2.889, 20.137], [0.77, 9.255, 19.847], [9.52, 4.329, 21.662], [7.772, 0.224, 21.241], [7.769, 1.478, 19.659], [5.418, 7.788, 15.458], [0.771, 0.223, 21.241], [6.026, 9.577, 21.662], [2.521, 4.326, 21.664], [2.113, 10.079, 14.524], [5.943, 9.857, 13.695], [7.774, 9.258, 19.844], [3.341, 4.131, 15.121], [7.85, 3.47, 17.065], [5.964, 2.112, 12.982], [6.016, 1.521, 21.613], [0.516, 4.381, 16.585], [2.519, 6.769, 21.602], [10.349, 6.013, 17.72], [6.021, 6.772, 21.605], [4.27, 5.476, 21.233], [6.348, 1.106, 14.624], [4.268, 4.003, 19.845], [9.519, 9.575, 21.665], [9.522, 1.519, 21.613], [0.718, 9.046, 17.51], [6.447, 4.548, 15.589], [3.522, 7.798, 16.217], [2.518, 1.516, 21.616], [6.57, 6.594, 16.734], [6.018, 4.331, 21.659], [3.934, 0.874, 17.346], [6.088, 3.336, 17.956], [5.77, 0.256, 17.798], [2.519, 2.886, 20.14], [0.771, 6.728, 19.65], [4.271, 6.729, 19.649], [2.523, 9.574, 21.66], [7.641, 9.574, 15.659], [9.523, 6.77, 21.607], [9.54, 0.095, 17.492], [4.614, 5.955, 16.994], [0.771, 1.476, 19.658], [2.61, 8.349, 18.005], [2.547, 8.13, 14.613], [9.519, 2.888, 20.138], [4.591, 3.988, 16.592], [4.268, 1.477, 19.658], [6.024, 8.14, 20.13], [9.517, 2.923, 18.093], [4.273, 0.224, 21.24], [4.276, 9.256, 19.846], [0.242, 0.483, 13.759], [7.5, 9.958, 17.742], [0.771, 4.003, 19.848], [2.25, 1.681, 15.348], [9.544, 7.974, 18.073], [6.325, 9.485, 12.247], [9.443, 9.941, 11.836], [0.662, 4.934, 9.023], [3.037, 8.377, 9.751], [6.726, 8.383, 14.42], [7.628, 5.257, 14.251], [8.372, 5.506, 17.246]]}, "run_times": ["melt and quench of 2 cells with the learned potential PET-MAD, 64 runs (153 atoms): 2,022 to 5,559 s each on 4 vCPUs (AMD EPYC, Intel Xeon).", "r²SCAN relaxation, 128 runs (153 atoms): 87 to 717 s each on 16 vCPUs (AMD EPYC, Intel Xeon).", "HSE06 single point, 4 runs (153 atoms): 352 to 826 s each on 16 vCPUs (AMD EPYC, Intel Xeon)."]}